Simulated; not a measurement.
{"step": "TiI4* → TiI3* + I*", "covered_by": "Ti*, 24 in the cell, or 17.6 a nm²", "face": "C54-TiSi₂(111)", "about": "Part of a network of reactions for the thermal atomic layer deposition of TiSi2 on itself. The slab was cut from the crystal at rev-vdW-DF2's lattice (a = 4.805, b = 8.267, c = 8.541 Å), and is 6.9 Å thick, with its lowest 42% of atoms held and Si outermost. In rev-vdW-DF2 it had the lowest surface energy of 26 endings of 9 low-index faces that aren't polar, each in its smallest cell, at chemical potentials midway between those of the film's equilibria with its two neighbouring solids. In rev-vdW-DF2's tests of this slab with Cl, CO and an adatom, a finer k-mesh than the energies' moved an energy of adsorption by up to 0.01 eV (1.1%), a wider cell (where the site was the same) by 0.006 eV (0.5%), and more held layers by 0.04 eV (3.5%), where the percentages are of those energies' mean size. The film is taken to be this form of the crystal, though it may grow in another, or be amorphous.", "method": "Plane-wave PAW DFT in our DFT code. rev-vdW-DF2 made the structures and vibrations, from starts that learned potentials proposed, and r²SCAN+rVV10, optB88-vdW and RPBE are single points on those structures. optB88-vdW is close kin to rev-vdW-DF2, so their agreement shows little. RPBE has no dispersion, so it binds large fragments too weakly, to the slab and to each other. A star marks what is adsorbed. Energies are electronic, with no zero-point energy unless they say so. PET-MAD ran with D3 dispersion. The slab is Ti24Si48, with its lowest 30 atoms held, in a cell of 1.36 nm² by 25 Å, with a dipole correction. Its k-mesh is 2×2 shifted for structures and 3×3 for energies, which are extrapolated from a Gaussian smearing of 0.2 eV. Each energy had a search for lower electronic states. rev-vdW-DF2's also tested for a magnet, and the other methods have spin only where it found one. In a bond or a structure the slab's atoms are marked (s) and the layer's (l), and z is from the slab's highest atom under the layer alone. Atoms count as bonded within 1.22 times the sum of their covalent radii plus 0.1 Å, and hollows of different stacking aren't told apart. Wavenumbers are with the slab held still, so by the reduced mass the stretch of a bond to one of its atoms is too low, by up to about half where that atom is much the lighter. The layer is held still too, so the stretch of a heavy atom's bond to one of its light atoms can be several times too low. The layer serves as the surface. Its atoms stay near their places in the lowest arrangement found in which all touch the slab, and none of the slab's moves by over about 1.8 Å. Each energy is taken against that layer alone. Whatever the equation names is added to the whole layer. Whether such a layer would form, or last at a process's temperature, isn't tested here. Each reactant and product is at its lowest found, in a cell of its own with the whole layer.", "the_layer_alone_in_rev-vdW-DF2": {"copies_by_their_bonds": {"Ti to 2 Si": 6, "Ti to 1 Si": 6, "Ti to 4 Si and 2 Ti": 6, "Ti to 3 Si and 1 Ti": 6}, "contacts_of_bonding_length_between_copies": {"Ti–Ti": 78}, "it_rebuilds_the_face": "It moves atoms of the slab by up to about 0.9 Å."}, "search": "The learned potential PET-MAD began 18 scans and 40 guesses with the bonds half made, and refined the lowest. DFT tried 2 of its lowest paths, and a lower one may exist. Moves between sites are taken to be faster than the step.", "known_errors": ["Against 15 barriers of small molecules on Ru, Rh, Ir and NiAl, derived from measurements (three are those of functionals that match molecular beams, one of them RPBE), the mean absolute error was 0.41 eV (46% of the mean size) in rev-vdW-DF2, 0.50 (55%) in r²SCAN+rVV10, 0.35 (39%) in optB88-vdW and 0.16 (18%) in RPBE. On average rev-vdW-DF2 put the 7 from the gas 0.56 eV (77%) too low, the 5 splittings on the surface 0.29 eV (31%) too low and the 3 recombinations 0.28 eV (22%) too high. In rev-vdW-DF2, 29 differences between them of over 0.2 eV (0.87 on average) were 58% off, and 86% had the right sign. So rev-vdW-DF2 missed our pass mark (0.2 eV and 25%, with differences under 50% off and 85% right in sign). RPBE met it. Trends between faces are barely tested. No measured case had a halogen, a precursor or a large ligand, or was on Mo or a silicide.", "In all 26 whole reactions that were checked against tabulated enthalpies (of metal halides, carbonyls and RuO₄), all four methods put the way from the gaseous precursor to the film too far uphill, by a mean 1.6 to 1.9 eV a molecule (47% to 57% of the mean size). Their spread doesn't show this error, and how it's shared among the steps is unknown.", "That check is of clean faces. Among spectators only two values were checked, water's binding among O on Ru and CO's barrier to burning among O on Rh (with 0.44 of a layer, against the measured 0.5), and the mean absolute error was 0.18 eV (20% of the mean size) in rev-vdW-DF2, 0.33 (37%) in r²SCAN+rVV10, 0.18 (21%) in optB88-vdW and 0.27 (30%) in RPBE. These are too few for a pass.", "A lower arrangement may exist. A fragment that is no step's reactant has seldom had such a start.", "Of 161 random states and tops on covered faces, a search twice as long from another seed found one lower by over 0.1 eV for 29 (18%), by 1.12 eV at most, and only a higher one for 25. It found one for 1 of the 2 that had none.", "In 14 random cases with no spin in the narrower cells, VASP's r²SCAN+rVV10 gave the saddles' heights over their two ends within 0.008 eV of this program's on average (1.0% of their mean size), and 0.04 eV at worst."], "outcome": "The top is a saddle that was converged on DFT's forces, with a negative curvature along its mode. DFT relaxations from its two sides gave the structures before and after it. Those could stop at 0.05 eV/Å, so either may be a shelf and no true minimum.", "top_above_the_reactants_eV": {"covered": {"rev-vdW-DF2": 0.16, "r²SCAN+rVV10": 0.15, "optB88-vdW": 0.11, "RPBE": 0.02, "range": "0.14 eV, 127% of their mean size (0.05 eV without RPBE)"}}, "top_above_the_free_molecule_eV": {"covered": {"rev-vdW-DF2": -6.28, "r²SCAN+rVV10": -6.56, "optB88-vdW": -6.28, "RPBE": -4.46, "range": "2.10 eV, 36% of their mean size (0.28 eV without RPBE)", "signs": "agree"}, "clean": {"rev-vdW-DF2": -1.47, "r²SCAN+rVV10": -1.37, "optB88-vdW": -1.42, "RPBE": 0.22}}, "rise_of_the_top_from_the_clean_face_eV": {"rev-vdW-DF2": -4.81, "r²SCAN+rVV10": -5.19, "optB88-vdW": -4.87, "RPBE": -4.68, "range": "0.51 eV, 10% of their mean size (0.38 eV without RPBE)", "signs": "agree"}, "rates": {"about": "By transition-state theory, at kT/h over the highest in free energy of the top and the two sides, with no tunnelling, diffusion or count of equivalent paths. Where two fragments meet, a constant is per site, and is to be multiplied by both coverages. The adsorbate's atoms vibrate harmonically on a rigid slab, with imaginary modes and those under 50 cm⁻¹ raised to that, which understates the entropy of what is loosely bound. They leave out the layer's own vibrations and the entropy of its arrangements. The products apart have no energy here, so no rise to them is counted.", "°C": [200, 300, 400], "forward": {"rev-vdW-DF2_zero_point_change_to_the_top_eV": -0.01, "rev-vdW-DF2_prefactor_over_the_top_at_300_°C_per_s": "3.8e+12", "log10_rate_constant_per_s": {"rev-vdW-DF2": [11.0, 11.3, 11.5], "r²SCAN+rVV10": [11.0, 11.3, 11.5], "optB88-vdW": [11.5, 11.7, 11.9], "RPBE": [12.4, 12.5, 12.5], "range": [1.4, 1.2, 1.0], "range_without_RPBE": [0.5, 0.4, 0.4]}}, "from_the_gas": {"about": "Of an ideal gas that is trapped at every collision, and then either leaves or takes this step, on 15 sites a nm².", "collisions_per_site_and_s_at_10_Pa": [3400.0, 3100.0, 2900.0], "log10_chance_per_collision": {"rev-vdW-DF2": [0.0, 0.0, 0.0], "r²SCAN+rVV10": [0.0, 0.0, 0.0], "optB88-vdW": [0.0, 0.0, 0.0], "RPBE": [0.0, 0.0, 0.0], "range": [0.0, 0.0, 0.0], "range_without_RPBE": [0.0, 0.0, 0.0]}}}, "in_rev-vdW-DF2": {"apart": {"TiI4*": "Ti to 6 Ti; I to 2 Ti; I to 1 Ti; I to 3 Ti; I to 4 Ti", "I*": "I to 3 Ti"}, "along_the_path": {"before": {"eV_against_the_top_on_the_structures_mesh": -0.15, "parting_Ti1–I2_Å": 3.02, "bonded": "Ti to 6 Ti; I to 4 Ti; I to 3 Ti; I to 2 Ti; I to 1 Ti"}, "top": {"eV_against_the_top_on_the_structures_mesh": 0.0, "parting_Ti1–I2_Å": 3.94, "bonded": "Ti to 6 Ti; I to 3 Ti (×2); I to 2 Ti; I to 1 Ti"}, "after": {"eV_against_the_top_on_the_structures_mesh": -0.36, "parting_Ti1–I2_Å": 5.17, "bonded": "Ti to 6 Ti; I to 3 Ti; I to 2 Ti (×2); I to 1 Ti"}}, "at_the_top": {"bonds_to_the_slab_Å": {"Ti1–Ti(l)": [2.67, 2.75, 2.81, 3.06, 3.27, 3.35], "I2–Ti(l)": [2.8, 3.0, 3.37], "I3–Ti(l)": [2.84, 2.97, 3.21], "I4–Ti(l)": [2.79, 2.92], "I5–Ti(l)": [2.71]}, "own_bonds_Å": {"Ti1–I3": 2.99, "Ti1–I4": 2.87, "Ti1–I5": 2.99}, "bader_charge_e": "not given, as its basins were doubtful", "work_function_eV": {"the_layer_alone": 3.52, "with_it": 4.0}, "moment_of_the_cell_μB": {"the_layer_alone": 4.54, "with_it": 1.34}, "wavenumbers_cm-1": "26i 32 39 41 56 58 69 75 93 98 103 106 126 156 188", "structure_Å": "Ti1 0.00 0.00 3.28; I2 3.42 -1.68 4.30; I3 1.83 2.12 4.32; I4 -0.81 -2.46 4.50; I5 -1.96 1.22 5.19; Ti(l) 1.18 1.70 1.59; Ti(l) -1.82 -2.26 1.77; Ti(l) 0.98 -3.10 2.47; Ti(l) -2.46 0.98 2.53; Ti(l) -0.79 0.01 0.58; Ti(l) 1.94 -0.90 1.10; Ti(l) 4.10 -2.31 1.65; Ti(l) 3.72 0.72 2.51; Ti(l) 0.76 4.48 2.42"}}, "notes": ["On the clean face, the saddle's mode hardly changes the reacting Ti–I distance, so it's mainly another motion, such as a turn, a slide or an approach to the slab."], "doubts": ["Some of these results are doubtful; see the notes after them."], "notes_on_the_results": {"doubts": ["In rev-vdW-DF2 1 of 4 starts of TiI4* didn't stay as they were. The lowest of those became TiI3* + I*, 0.41 eV below the given state, which may be short-lived.", "On PET-MAD 103 of 112 starts of TiI4* broke up, so it may split as it lands. Its state is only the lowest that stayed whole.", "I* had the program's warning on its electronic state: changed order."]}, "run_times": ["a search for a fragment's layers with the learned potential PET-MAD (104 atoms): 3,936 s on 16 vCPUs (AMD EPYC).", "anneals by molecular dynamics, and relaxations with a learned potential, and not DFT (96 atoms): 111 s on one shared H100.", "relaxations with a learned potential, and not DFT (96 atoms): 1 s on one shared H100.", "rev-vdW-DF2 relaxation of a slab in our DFT code, 5 runs (96 atoms): 207 to 412 s each on 16 vCPUs (AMD EPYC).", "rev-vdW-DF2 single point on a slab in our DFT code, with a search for lower electronic states, 3 runs (96 atoms): 204 to 1,617 s each on 16 vCPUs (AMD EPYC, Intel Xeon).", "a search for a fragment's poses with the learned potential PET-MAD (101 atoms): 1,463 s on 16 vCPUs (Intel Xeon).", "a search for a step's saddles with the learned potential PET-MAD (101 atoms): 1,246 s on 16 vCPUs (Intel Xeon).", "rev-vdW-DF2 search for a saddle and its ends in our DFT code, with the learned potential PET-MAD choosing the steps (101 atoms): 4,912 s on 16 vCPUs (Intel Xeon).", "r²SCAN+rVV10 single point on a slab in our DFT code, with a search for lower electronic states (96 atoms): 794 s on 16 vCPUs (Intel Xeon).", "optB88-vdW single point on a slab in our DFT code, with a search for lower electronic states (96 atoms): 272 s on 16 vCPUs (AMD EPYC).", "RPBE single point on a slab in our DFT code, with a search for lower electronic states (96 atoms): 392 s on 16 vCPUs (Intel Xeon).", "rev-vdW-DF2 single point on a slab in our DFT code, with a search for lower electronic states (101 atoms): 617 s on 32 vCPUs (AMD EPYC).", "r²SCAN+rVV10 single point on a slab in our DFT code, with a search for lower electronic states (101 atoms): 699 s on 32 vCPUs (AMD EPYC).", "optB88-vdW single point on a slab in our DFT code, with a search for lower electronic states (101 atoms): 415 s on 32 vCPUs (AMD EPYC).", "RPBE single point on a slab in our DFT code, with a search for lower electronic states (101 atoms): 359 s on 32 vCPUs (AMD EPYC).", "rev-vdW-DF2 force constants of an adsorbate by finite differences in our DFT code (101 atoms): 1,674 s on 16 vCPUs (Intel Xeon)."]}